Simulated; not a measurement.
{"formula": "Ba3ZrRu2O9", "space_group": "P6_3/mmc", "property": "plasma frequency and Fermi velocity", "method": {"name": "r²SCAN", "program": "The DFT code and BoltzTraP2 26.3.1", "known_error": "In our tests on 28 metals, its plasma frequencies missed the measured ones by 13% in the median and were mostly too high, most of all in the magnets Fe and FeSn, at 1.7 and 2.6 times the measured."}, "notes": ["BoltzTraP2 interpolated the bands from 280 irreducible k-points. The sums over the Fermi surface are at 300 K, without spin–orbit coupling. The plasma frequency is Drude's, unscreened. All electrons are taken to have one mean free path λ, which isn't calculated. Correlations that make electrons heavier are left out.", "These are the figures of the magnetic order that is given, and can change much with that order.", "The remaining notes are on the crystal's structure and ground state.", "Without a U, r²SCAN can turn an insulating oxide or halide with moments into a metal.", "r²SCAN can give a metal moments that are too large, or that the real one lacks, and can choose the wrong order."], "caution": "The crystal's structure or ground state is in some doubt; see the notes after the results.", "values": {"plasma_frequency_eV": 0.95, "rms_fermi_velocity_1e5_m_per_s": 1.33, "resistivity_times_mean_free_path_1e-16_ohm_m2": 77.5, "lowest_plasma_frequency_eV": 0.61, "highest_plasma_frequency_eV": 1.41, "resistivity_times_mean_free_path_along_best_axis_1e-16_ohm_m2": 38.5, "resistivity_times_mean_free_path_along_worst_axis_1e-16_ohm_m2": 157, "spin_polarisation_of_current_percent": -95}, "structure": {"cell": {"a": 5.804, "c": 14.29}, "sites": [["Ba", "2b", 0, 0, 0.25], ["Ba", "4f", "1/3", "2/3", 0.0922], ["Zr", "2a", 0, 0, 0], ["Ru", "4f", "1/3", "2/3", 0.6637], ["O", "6h", 0.5105, 0.021, 0.25], ["O", "12k", 0.1704, 0.3408, 0.5833]], "relaxed_in": "r²SCAN", "starting_structure": "a measured one from the Crystallography Open Database"}, "ground_state": {"method": "r²SCAN", "program": "dft", "energy_above_hull_meV_per_atom": 6, "magnetic_order": "ferromagnetic", "kind_of_order_is_decided_in_this_method": false}, "notes_on_the_results": {"notes": ["The plasma frequency is 0.61 eV in the ab plane and 1.41 along c, with a root mean square of 0.95.", "The resistivity times λ is 157 × 10⁻¹⁶ Ω m² in the ab plane and 38.5 along c, with a harmonic mean of 77.5.", "The mean plasma frequency is 0.15 eV for the majority spin and 0.94 eV for the minority spin, which add in squares. In these sums the two spins have 0.01 and 0.26 states per eV and atom, with root-mean-square velocities of 1.20 and 1.33 × 10⁵ m/s. With one relaxation time, the current's spin polarisation is 95%, in favour of the minority spin.", "The remaining notes are on the crystal's structure and ground state.", "The magnetic order is undecided, since the lowest states are too close to rank with confidence.", "The Ru ions lie on a symmetry axis and, by a rough count from the net moment, may have their d level partly filled. Uniform strains that split it led to no clearly lower state, but no run started from a Jahn–Teller distortion that alternates from ion to ion. So r²SCAN could have missed a gap that needs such a distortion, or an order of the orbitals or charges.", "The ground state leaves out spin–orbit coupling, which is strong on Ru, and can change or remove the moments, and with them the order and any gap."]}, "run_times": {"this_property": ["r²SCAN single point with band energies, 7 runs (30 atoms, 324 k-points, spin-polarised): from 38 s (bands at 30 k-points) to 2.1 min (bands at 320 k-points) on 16 vCPUs (AMD EPYC), summing to 9.6 min.", "BoltzTraP2, band interpolation and Boltzmann transport, 4 runs (30 atoms, 13 bands): from 3 s (30 irreducible k-points) to 4 s (280 irreducible k-points) on 4 vCPUs (AMD EPYC), summing to 14 s.", "Together these used 2.6 vCPU-hours."]}}